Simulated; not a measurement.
{"formula": "HoIr", "space_group": "Pm-3m", "property": "relaxed structure and ground state", "method": {"name": "BEEF-vdW", "program": "VASP 6.6.1", "in_general": "The crystal is relaxed with density functional theory in VASP, a plane-wave PAW code, using BEEF-vdW, a nonlocal van der Waals functional that was trained on molecules, solids and surfaces, with spin. DFT starts from a learned potential's guess (PET-MAD or PET-OMat) where that lies near the starting structure, and from the starting structure too where the guess goes far. A few collinear magnetic orders are tried wherever a moment survives, and the relaxation keeps the starting symmetry unless such an order lowers it. All this is at 0 K, for perfectly ordered crystals, without zero-point energy, spin–orbit coupling or a Hubbard U. VASP gives the energies, forces and stresses, and our own optimiser moves the atoms and the cell, with the stress corrected for the finite cutoff.", "caveats": ["Holding 4f in the core can leave false steps in formation energy against La and Lu, which keep it in the valence. We haven't measured them in BEEF-vdW. A frozen 4f shell overstates the lanthanides' contraction. In our r²SCAN tests against measured cells, insulators' volumes were typically 2% too large with Pr or Nd and 1 to 2% too small with Dy to Tm, against 0.5% too large with Y, La or Lu.", "Our PAW files hold the 4f electrons of Ho in the core, as those of a trivalent ion, so its 4f moments and levels are left out unless a method treats that shell by name."]}, "notes": ["Ho is calculated as trivalent, with its 4f electrons held in the core, so their moment and levels are left out.", "Holding 4f in the core can leave false steps in formation energy against La and Lu, which keep it in the valence. We haven't measured them in BEEF-vdW. A frozen 4f shell overstates the lanthanides' contraction. In our r²SCAN tests against measured cells, insulators' volumes were typically 2% too large with Pr or Nd and 1 to 2% too small with Dy to Tm, against 0.5% too large with Y, La or Lu."], "values": {"volume_Å3_per_atom": 20.01, "density_g_per_cm3": 14.82, "formation_energy_eV_per_atom": -0.891, "band_gap_eV": 0.0, "magnetic_order_without_4f_moments": "none"}, "structure": {"cell": {"a": 3.421}, "sites": [["Ho", "1a", 0, 0, 0], ["Ir", "1b", 0.5, 0.5, 0.5]], "relaxed_in": "BEEF-vdW", "starting_structure": "a measured one from the Crystallography Open Database", "before_relaxation": {"space_group": "Pm-3m", "cell": {"a": 3.383}, "sites": [["Ho", "1a", 0, 0, 0], ["Ir", "1b", 0.5, 0.5, 0.5]]}}, "measured": ["Measured at an unlisted temperature: a = 3.383 Å (Acta Crystallographica 18, 837, 1965; COD 2310186). The relaxed volume is 3.4% larger."], "notes_on_the_results": {"notes": ["Relaxed HoIr: space group Pm-3m, 2 atoms in the primitive cell, 20.01 Å³ per atom, 14.82 g/cm³", "Neighbours: Ho has 8 Ir at 2.96 Å and 6 Ho at 3.42 Å. Ir has 8 Ho at 2.96 Å and 6 Ir at 3.42 Å.", "Formation energy: −0.891 eV per atom, from hcp Ho (space group P6_3/mmc) and fcc Ir (space group Fm-3m).", "Magnetism: no moments. No lower state came from starting with parallel spins. The first, coarse run had moments, which died in the relaxation. Ho's 4f moment is left out, since its 4f electrons are held in the core.", "Band gap (BEEF-vdW): none, so it is a metal. The density of states at the Fermi level, averaged over about 0.1 eV, is 0.44 per eV per atom."]}, "run_times": {"this_calculation": ["VASP, BEEF-vdW single point, 3 runs (2 atoms, light settings): from 13 s (11×11×11 k-mesh) to 30 s (11×11×11 k-mesh, spin-polarised) on 16 vCPUs (Intel Xeon), summing to 57 s.", "The learned potential PET-OMat, finite-difference Hessian to precondition DFT's relaxation, 3 runs (2 atoms): 8 to 10 s each on 4 vCPUs (AMD EPYC), summing to 27 s.", "VASP, BEEF-vdW relaxation, 3 runs (2 atoms): from 44 s to 61 s (both of those: 1,024 k-points, spin-polarised, 2 steps) on 16 vCPUs, summing to 2.6 min.", "VASP, BEEF-vdW single point with band energies (2 atoms, 1,024 k-points, bands at 118 k-points): 17 s on 16 vCPUs (Intel Xeon).", "Together these used 64 vCPU-minutes."]}}